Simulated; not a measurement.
{"material": "amorphous SiO₂/largely crystalline HfO₂ with an oxide layer of 75% Ti and 25% In", "family": "dipole layers between amorphous silica and largely crystalline hafnia", "design": {"dopant": "In", "codopant": "Ti", "share": 75}, "added_cations_1e14_per_cm2": {"In": 1.81, "Ti": 5.44}, "method": "Learned potentials made this structure. NEP89 quenched the two films, and PET-MAD relaxed them, and then, with every mass set to 25 u, melted the middle of the stack at 5000 K, held it at 3200 K for 4.5 ps, cooled it to 1400 K in 9 ps and then to 100 K, and relaxed it. r²SCAN at 500 eV (PAW, Γ point, dipole correction) then relaxed it for up to 12 steps, towards 0.12 eV/Å. Atoms tagged 0 stayed where the potentials put them, and those tagged 2 moved as one body. The undoped stacks' and crystalline oxides' values were calculated beforehand in the DFT code, with the same PAW files. A threshold shift is the vacuum step of a blank, which is the same stack with a layer of HfO₂, less this stack's.", "check_against_measurements": "This method missed its check: for six elements, differences between mean shifts were 0.32 V off, where 0.25 was allowed and predicting no change gives 0.44. That supports a large change's direction, and not its size. The other quantities are unchecked. No measured shift was compared for In. Measured with Ti alone, in other stacks: about +0.25 V for 1 nm of its oxide (Maeng et al., Applied Physics Letters 96, 082905, 2010).", "limits": "There is no silicon channel, gate metal or fixed charge, and the layer was put at the interface by hand. The potentials have no explicit long-range electrostatics. PET-MAD's energies favour large dipoles more than r²SCAN's do, so it probably exaggerates differences between layers. The slab's free faces can set its gap. The melt's height is fixed by an assumed volume for each oxide, which the added thickness mostly repeats.", "note": "This is one small glass. Its step scatters from glass to glass by 0.6 to 1.2 V, depending on the layer, so only the mean of many is a prediction. A state's shares are as the DFT code divides it among the atoms, and another division would give other shares.", "zero_of_the_shifts": "The blank only adds HfO₂ to HfO₂, which should shift nothing, yet its vacuum step lies 0.26 ± 0.05 V from that of the stack with no layer, for an unknown cause. So the zero of these shifts is unsure by about that much, and those from the blank were mostly more negative than the measured ones. This layer's mean shift is negative from the blank and positive from the stack with no layer, so the calculation doesn't show which way it moves a threshold.", "threshold_shift_of_all_cells_V": {"mean": -0.133, "standard_error": 0.06, "cells": 127, "mean_from_the_stack_with_no_layer": 0.128}, "r2SCAN": {"vacuum_step_hafnia_less_silica_eV": -2.258, "slab_gap_eV": 3.248, "highest_filled_state_shares": {"O": 0.96, "Si": 0.03, "Hf": 0.0, "Ti": 0.0, "In": 0.01}, "lowest_empty_state_shares": {"O": 0.21, "Si": 0.01, "Hf": 0.05, "Ti": 0.71, "In": 0.02}, "threshold_shift_V": 0.428, "largest_force_left_eV_per_angstrom": 0.098, "dopants": {"In": {"effective_coordination_number": 4.52, "oxygen_bond_angstrom": 2.141, "share_of_its_oxygens_on_Si": 0.45, "share_of_its_oxygens_on_Hf": 0.36}, "Ti": {"effective_coordination_number": 4.07, "oxygen_bond_angstrom": 1.838, "share_of_its_oxygens_on_Si": 0.41, "share_of_its_oxygens_on_Hf": 0.41}}, "Si_O_Si_bridges": 41, "oxygens_on_one_Si": 14, "O_O_bonds": 0}, "structure_from_the_learned_potentials": {"cell_angstrom": [10.5, 10.5, 29.0], "elements": "O O Si O O Si O O O O Si Si O Si O O Si Si Si O Si O O O Si Si O O O O Si Si O O O O Si O O O O O Si O Si Si O Si O O O O Si O O O O O O O O Si O Si Si Si O O Si O O O O O Hf O O O O O O Hf Hf Hf Hf O Hf Hf O O O O O O O Hf O Hf O O O O O O Hf O Hf Hf O O Hf O Hf O O O O O Hf Hf Hf O O Hf O O O Hf O O O Hf Hf O O Hf O O O O Hf Hf O O O O Ti O In O Ti In O O O Ti O O O O O O Ti Ti O Ti O", "tags": "10011100110111100111001010010100011010000001010000110001011001111111010121122121211112211111222221211221122211222122111111112222111221221211222211111111111111111111111", "positions_angstrom": [[10.2, 5.025, 11.012], [4.109, 6.675, 7.518], [1.584, 4.051, 8.041], [9.117, 7.786, 12.15], [9.012, 4.801, 17.672], [1.248, 4.505, 11.11], [2.352, 7.379, 5.765], [8.678, 5.124, 7.658], [3.948, 1.915, 10.18], [8.747, 3.284, 9.72], [1.629, 8.667, 6.485], [10.133, 9.447, 14.61], [0.273, 9.505, 13.115], [1.431, 9.114, 9.598], [6.414, 1.38, 11.213], [1.655, 8.47, 8.112], [7.398, 9.168, 8.574], [3.49, 9.18, 11.415], [7.22, 10.494, 11.51], [1.345, 3.101, 11.874], [3.836, 0.393, 6.343], [2.869, 3.189, 7.573], [3.968, 5.606, 13.677], [0.127, 3.354, 7.877], [2.338, 5.768, 13.611], [7.943, 5.652, 6.294], [7.91, 9.407, 5.474], [10.479, 9.156, 10.322], [6.96, 10.434, 7.654], [2.365, 8.297, 10.661], [5.672, 6.67, 7.938], [6.789, 10.482, 6.033], [5.194, 10.15, 5.793], [1.972, 0.153, 9.485], [2.812, 10.449, 12.164], [5.534, 3.272, 6.699], [9.804, 9.233, 11.811], [0.074, 8.82, 5.997], [6.182, 8.06, 8.633], [6.534, 6.389, 6.606], [7.602, 4.289, 5.422], [2.514, 9.981, 6.091], [3.943, 3.288, 6.344], [4.378, 9.848, 10.219], [9.007, 8.393, 6.2], [3.235, 0.977, 13.327], [3.984, 0.674, 7.948], [2.973, 6.073, 6.512], [8.116, 2.613, 7.325], [3.692, 1.853, 5.589], [8.95, 3.188, 12.47], [1.845, 4.401, 9.614], [9.042, 3.619, 8.173], [3.614, 4.779, 5.69], [7.008, 1.477, 5.389], [6.484, 9.907, 12.858], [8.846, 6.849, 5.647], [1.943, 5.646, 12.055], [4.736, 8.0, 14.951], [8.65, 8.45, 7.798], [5.913, 5.393, 8.906], [3.552, 0.549, 9.461], [8.805, 0.027, 11.885], [8.878, 4.088, 11.14], [5.046, 2.273, 11.31], [6.098, 5.168, 10.535], [4.311, 8.418, 12.545], [5.417, 3.793, 11.011], [7.038, 2.917, 6.159], [7.394, 9.647, 10.109], [1.665, 5.462, 7.263], [4.278, 2.088, 12.745], [0.527, 6.096, 23.605], [10.443, 2.336, 15.568], [2.574, 4.326, 19.486], [8.167, 7.838, 21.596], [5.446, 0.842, 21.791], [1.392, 7.744, 17.687], [8.211, 2.586, 23.55], [4.141, 9.475, 19.914], [0.521, 2.596, 23.61], [5.399, 9.689, 18.209], [2.782, 7.861, 19.426], [0.033, 6.177, 18.278], [5.181, 6.025, 17.729], [0.52, 9.599, 23.611], [6.919, 4.337, 23.178], [8.026, 8.016, 19.487], [6.861, 9.715, 19.624], [4.186, 0.872, 18.139], [6.846, 2.517, 19.891], [6.343, 4.563, 18.651], [8.167, 4.335, 21.592], [8.211, 9.583, 23.556], [5.446, 4.342, 21.788], [1.669, 7.848, 23.182], [0.196, 0.844, 21.794], [2.6, 0.921, 19.444], [2.917, 7.853, 21.595], [4.092, 2.621, 20.022], [6.41, 7.568, 18.389], [8.167, 0.834, 21.598], [5.446, 7.845, 21.79], [9.326, 2.575, 19.882], [5.369, 2.631, 18.52], [0.194, 7.847, 21.795], [4.331, 2.593, 22.077], [6.917, 7.838, 23.181], [6.838, 7.065, 13.71], [8.881, 5.259, 14.589], [1.667, 0.847, 23.185], [8.216, 6.082, 23.551], [9.582, 2.592, 22.079], [6.661, 1.065, 17.923], [5.77, 2.59, 23.605], [2.962, 9.598, 23.555], [9.374, 7.876, 17.989], [1.626, 2.64, 19.608], [8.123, 4.162, 19.518], [0.218, 9.557, 18.051], [7.868, 0.888, 16.156], [1.737, 4.546, 14.574], [6.33, 9.996, 16.009], [8.11, 0.895, 19.478], [2.918, 4.345, 21.592], [2.968, 6.097, 23.546], [2.965, 2.6, 23.554], [9.584, 6.091, 22.079], [3.977, 8.218, 17.689], [1.403, 0.706, 17.736], [4.053, 6.168, 19.705], [9.58, 9.594, 22.082], [6.916, 0.837, 23.182], [0.747, 9.76, 15.8], [5.774, 6.091, 23.602], [4.334, 6.094, 22.073], [9.089, 6.082, 19.899], [0.196, 4.342, 21.794], [1.411, 6.123, 19.748], [9.394, 9.639, 19.899], [1.672, 4.345, 23.18], [4.33, 9.594, 22.08], [5.769, 9.59, 23.608], [2.917, 0.851, 21.598], [4.059, 0.173, 14.498], [1.847, 1.419, 14.039], [7.989, 4.602, 16.038], [7.51, 2.834, 15.966], [2.825, 7.826, 15.896], [9.112, 0.397, 17.67], [5.472, 9.532, 14.384], [0.201, 2.92, 13.54], [8.976, 0.072, 14.77], [2.726, 2.54, 16.246], [5.394, 6.36, 11.352], [2.548, 4.335, 16.303], [9.4, 8.014, 14.882], [1.558, 9.556, 19.598], [1.338, 4.704, 17.618], [1.835, 7.16, 14.265], [7.626, 5.138, 11.099], [6.5, 5.54, 16.257], [5.119, 6.853, 13.078], [1.37, 1.361, 15.923], [3.95, 4.084, 17.925], [8.601, 6.905, 13.684], [3.575, 5.906, 16.414]]}, "structure_after_r2SCAN": {"cell_angstrom": [10.5, 10.5, 29.0], "elements": "O O Si O O Si O O O O Si Si O Si O O Si Si Si O Si O O O Si Si O O O O Si Si O O O O Si O O O O O Si O Si Si O Si O O O O Si O O O O O O O O Si O Si Si Si O O Si O O O O O Hf O O O O O O Hf Hf Hf Hf O Hf Hf O O O O O O O Hf O Hf O O O O O O Hf O Hf Hf O O Hf O Hf O O O O O Hf Hf Hf O O Hf O O O Hf O O O Hf Hf O O Hf O O O O Hf Hf O O O O Ti O In O Ti In O O O Ti O O O O O O Ti Ti O Ti O", "tags": "10011100110111100111001010010100011010000001010000110001011001111111010121122121211112211111222221211221122211222122111111112222111221221211222211111111111111111111111", "positions_angstrom": [[10.211, 5.15, 11.1], [4.109, 6.675, 7.518], [1.584, 4.051, 8.041], [9.249, 7.997, 11.99], [9.499, 5.162, 17.435], [1.286, 4.667, 11.132], [2.352, 7.379, 5.765], [8.678, 5.124, 7.658], [4.037, 1.998, 10.201], [8.81, 3.322, 9.731], [1.629, 8.667, 6.485], [10.31, 9.623, 14.464], [0.433, 9.68, 12.965], [1.549, 9.174, 9.563], [6.546, 1.477, 11.102], [1.655, 8.47, 8.112], [7.398, 9.168, 8.574], [3.628, 9.224, 11.386], [7.383, 10.621, 11.397], [1.372, 3.363, 12.061], [3.836, 0.393, 6.343], [2.869, 3.189, 7.573], [4.147, 5.804, 13.582], [0.127, 3.354, 7.877], [2.536, 6.118, 13.466], [7.943, 5.652, 6.294], [7.91, 9.407, 5.474], [10.583, 9.266, 10.209], [6.96, 10.434, 7.654], [2.499, 8.36, 10.617], [5.672, 6.67, 7.938], [6.789, 10.482, 6.033], [5.194, 10.15, 5.793], [2.075, 0.215, 9.518], [2.929, 10.462, 12.168], [5.534, 3.272, 6.699], [9.952, 9.441, 11.682], [0.074, 8.82, 5.997], [6.182, 8.06, 8.633], [6.534, 6.389, 6.606], [7.602, 4.289, 5.422], [2.514, 9.981, 6.091], [3.943, 3.288, 6.344], [4.508, 9.946, 10.222], [9.007, 8.393, 6.2], [3.392, 0.935, 13.348], [3.984, 0.674, 7.948], [2.973, 6.073, 6.512], [8.116, 2.613, 7.325], [3.692, 1.853, 5.589], [8.859, 3.314, 12.44], [1.808, 4.412, 9.63], [9.042, 3.619, 8.173], [3.614, 4.779, 5.69], [7.008, 1.477, 5.389], [6.718, 10.002, 12.764], [8.846, 6.849, 5.647], [2.025, 5.885, 11.954], [5.39, 8.131, 14.815], [8.65, 8.45, 7.798], [5.913, 5.393, 8.906], [3.645, 0.624, 9.478], [8.969, 0.24, 11.706], [8.878, 4.187, 11.102], [5.167, 2.32, 11.314], [6.124, 5.226, 10.512], [4.511, 8.501, 12.495], [5.486, 3.874, 11.127], [7.038, 2.917, 6.159], [7.474, 9.652, 10.096], [1.665, 5.462, 7.263], [4.523, 1.978, 12.791], [1.053, 6.494, 23.325], [10.424, 2.535, 15.453], [3.11, 4.694, 19.2], [8.693, 8.235, 21.316], [5.973, 1.24, 21.512], [1.858, 8.115, 17.469], [8.738, 2.983, 23.271], [4.634, 9.888, 19.658], [1.048, 2.994, 23.33], [5.9, 10.09, 17.974], [3.257, 8.254, 19.158], [0.531, 6.557, 18.053], [5.635, 6.46, 17.449], [1.046, 9.996, 23.332], [7.446, 4.734, 22.898], [8.492, 8.398, 19.225], [7.367, 10.103, 19.403], [4.678, 1.289, 17.858], [7.348, 2.922, 19.596], [6.824, 5.002, 18.393], [8.693, 4.732, 21.313], [8.738, 9.98, 23.277], [5.972, 4.74, 21.508], [2.195, 8.245, 22.903], [0.723, 1.242, 21.514], [3.11, 1.288, 19.155], [3.443, 8.251, 21.316], [4.634, 3.068, 19.726], [6.852, 8.001, 18.14], [8.693, 1.231, 21.318], [5.972, 8.243, 21.51], [9.825, 2.973, 19.615], [5.894, 3.038, 18.187], [0.721, 8.244, 21.516], [4.857, 2.99, 21.797], [7.444, 8.235, 22.901], [7.197, 6.842, 13.419], [9.406, 5.312, 14.394], [2.193, 1.244, 22.906], [8.742, 6.479, 23.271], [10.109, 2.989, 21.8], [7.158, 1.41, 17.712], [6.296, 2.988, 23.325], [3.489, 9.996, 23.276], [9.822, 8.235, 17.735], [2.155, 3.01, 19.334], [8.604, 4.553, 19.254], [0.662, 9.89, 17.829], [8.346, 1.33, 15.96], [1.882, 5.012, 14.523], [6.691, 10.411, 15.856], [8.607, 1.284, 19.228], [3.444, 4.742, 21.312], [3.494, 6.495, 23.266], [3.491, 2.998, 23.274], [10.111, 6.488, 21.799], [4.424, 8.676, 17.416], [1.879, 1.006, 17.472], [4.558, 6.551, 19.408], [10.107, 9.991, 21.803], [7.442, 1.235, 22.903], [0.908, 10.002, 15.642], [6.3, 6.488, 23.322], [4.861, 6.491, 21.794], [9.592, 6.471, 19.648], [0.723, 4.739, 21.514], [1.914, 6.51, 19.521], [9.892, 10.007, 19.639], [2.198, 4.742, 22.901], [4.856, 9.992, 21.801], [6.296, 9.988, 23.329], [3.444, 1.249, 21.319], [4.107, 0.03, 14.542], [2.056, 1.534, 14.01], [8.38, 4.935, 15.902], [7.665, 3.256, 15.955], [3.289, 8.312, 15.61], [9.581, 0.77, 17.437], [5.828, 9.774, 14.343], [0.061, 3.518, 13.598], [9.134, 0.229, 14.569], [2.879, 2.946, 16.012], [5.433, 6.474, 11.243], [2.958, 4.749, 16.064], [9.6, 8.155, 14.69], [2.058, 9.931, 19.359], [1.811, 5.073, 17.434], [2.197, 7.584, 14.06], [7.672, 5.258, 10.965], [7.006, 6.021, 16.015], [5.405, 6.974, 12.977], [1.549, 1.727, 15.756], [4.444, 4.433, 17.564], [8.938, 6.987, 13.448], [3.945, 6.372, 16.254]]}, "run_times": ["melt and quench of 2 cells with the learned potential PET-MAD, 64 runs (167 atoms): 2,274 to 6,223 s each on 4 vCPUs (AMD EPYC, Intel Xeon).", "r²SCAN relaxation, 128 runs (167 atoms): 106 to 886 s each on 16 vCPUs (AMD EPYC, Intel Xeon).", "HSE06 single point, 4 runs (167 atoms): 436 to 831 s each on 16 vCPUs (AMD EPYC, Intel Xeon)."]}